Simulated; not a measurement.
{"series": "The Ta vacancy on TaSi2 (C40)", "what_changes": "the face", "about": "These values are gathered from the members' own records, and the series may have further members that aren't given here. A pair of members is compared in the methods that have both. The methods disagree on it if two put it in opposite orders, each by more than any stated margin, and it's otherwise too close to tell if one is within that margin. Signs are counted likewise. A percentage is null where the mean size is within the margin. Agreement between methods doesn't show that they're right.", "quantities": [{"quantity": "its migration barrier in the easiest direction, in eV", "methods_and_checks": ["Plane-wave DFT, on the structures of each member's meta-GGA, which began from a learned potential's search. PBEsol and RPBE are single points. A migration barrier is the highest saddle of the lowest route found on which the defect advances without end, over the lowest form that has the same atoms, which needn't lie on that route. The faces are bare and relaxed, and are ideal cuts unless a note says otherwise. A plane's energy here is the mean of an ideal cut's two sides, so a single face of another plane can be lower. This method missed its lab check. The main method differed from 11 measured barriers of a metal's own adatom, on faces of Al, Cu, Ir, Rh and W, by 22% on average (9 too high), and gave no value for 1 more. Our limit for passing is 20%. Vacancies, formation energies and compounds' faces are unchecked."], "members": [{"member": "(10-12)"}, {"member": "(11-20)", "note": "Its cell has 144 sites. The potential's search left paths untried or unsettled that might be lower. On the potential it also had a lower form that was too wide, deep or tangled to be followed. From r²SCAN with 72 sites to r²SCAN with the 144 that are used, its barrier across [001] goes from 2.19 to 2.43 eV. That may come from the cell, or from a form or route that one search missed. In r²SCAN the Si adatom on (11-20) forms for under 0.15 eV, so in equilibrium this face wouldn't stay as it was cut. In r²SCAN the Ta vacancy on (11-20) forms for under 0.15 eV, so in equilibrium this face wouldn't stay as it was cut.", "r²SCAN": 2.43, "PBEsol": 2.47, "RPBE": 2.3}]}]}